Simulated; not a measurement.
{"formula": "GdTmAg2Te4", "space_group": "Cmm2", "property": "relaxed structure and formation energy", "method": {"name": "r²SCAN+rVV10", "program": "our DFT code"}, "notes": ["A learned potential took the relaxation's first steps, and DFT finished it. No distortion of lower symmetry was looked for, except any that an order of spins or orbitals brings, so the crystal may be unstable against one.", "The hull is built from a list of measured and predicted phases of these elements, in the same method. Most of those were relaxed by a learned potential and then loosely by DFT, which in a few left the potential's cell as it was.", "A label such as Te1 counts that element's sites, in the structure's order.", "Our list of phases has no other structure of this formula, so none was compared.", "Tm is calculated as trivalent, with its 4f electrons held in the core, so their moment and levels are left out. Its PAW file is pslibrary's, regenerated with an added f projector that was set by agreement with VASP.", "Holding 4f in the core leaves false steps in formation energy from one lanthanide to the next. The energy above the hull mostly cancels these steps. A frozen 4f shell overstates the lanthanides' contraction. In our r²SCAN tests against measured cells, insulators' volumes were typically 2% too large with Pr or Nd and 1 to 2% too small with Dy to Tm, against 0.5% too large with Y, La or Lu. Tm's empty 4f level may really lie below the conduction band, and narrow the gap.", "Without spin–orbit coupling, a narrow gap in r²SCAN+rVV10 of a compound of Sb, Te, Hg or Tl can be too wide as well as too narrow.", "r²SCAN+rVV10 can choose the wrong magnetic order, or give one to a crystal that really has none."], "values": {"formation_energy_eV_per_atom": -1.056, "energy_above_hull_meV_per_atom": 1, "band_gap_eV": 1.04, "gap_is_direct": false, "least_direct_gap_eV": 1.07, "density_g_per_cm3": 7.52, "volume_Å3_per_atom": 29.06, "magnetic_order_without_the_4f_moments_of_Tm": "antiferromagnetic", "kind_of_order_is_decided_in_this_method": true, "net_moment_without_the_4f_moments_of_Tm_μB_per_formula_unit": 0.0, "dimensions_of_bonding": 3, "is_polar": true, "nearest_neighbours_Å": {"Ag–Te": 2.88, "Tm–Te": 2.98, "Gd–Te": 3.05}, "neighbours": {"Ag": "4 Te at 2.88 Å, 2 Gd at 3.66 Å and 2 Tm at 3.67 Å [AgTe₄ tetrahedron, angles 101 to 126°]", "Gd": "6 Te (2 at 3.05, 2 at 3.06 and 2 at 3.14 Å) and 4 Ag at 3.66 Å [GdTe₆ octahedron, angles 83 to 96°]", "Tm": "6 Te (2 at 2.98, 2 at 3.01 and 2 at 3.10 Å) [TmTe₆ octahedron, angles 80 to 98°]", "Te1": "2 Ag at 2.88 Å, 2 Tm at 3.01 and 3.10 Å and 1 Gd at 3.05 Å", "Te2": "2 Ag at 2.88 Å, 1 Tm at 2.98 Å and 2 Gd at 3.06 and 3.14 Å"}, "lowest_mixture_of_other_formulas": [{"formula": "Ag2Te", "space_group": "P2_1/c", "share_of_atoms": 0.375, "formation_energy_eV_per_atom": -0.081, "structure_is_from": "the Materials Project"}, {"formula": "Gd2Te3", "space_group": "Pnma", "share_of_atoms": 0.312, "formation_energy_eV_per_atom": -1.648, "structure_is_from": "the Materials Project"}, {"formula": "Tm2Te3", "space_group": "Fddd", "share_of_atoms": 0.312, "formation_energy_eV_per_atom": -1.635, "structure_is_from": "the Materials Project"}], "energy_above_that_mixture_meV_per_atom": 1}, "structure": {"cell": {"a": 10.039, "b": 10.048, "c": 4.61}, "sites": [["Ag", "4c", 0.25, 0.25, 0], ["Gd", "2a", 0, 0, 0.1954], ["Tm", "2b", 0, 0.5, 0.7971], ["Te", "4d", 0.3007, 0, 0.2837], ["Te", "4e", 0, 0.2063, 0.7077]], "relaxed_in": "r²SCAN+rVV10", "before_relaxation": {"source": "a calculated one from the Open Quantum Materials Database", "space_group": "Cmm2", "cell": {"a": 10.028, "b": 10.046, "c": 4.707}, "sites": [["Ag", "4c", 0.25, 0.25, 0], ["Gd", "2a", 0, 0, 0.1882], ["Tm", "2b", 0, 0.5, 0.8035], ["Te", "4d", 0.3012, 0, 0.2872], ["Te", "4e", 0, 0.2051, 0.7042]]}}, "notes_on_the_results": {"notes": ["Through its 4 Te, Ag shares edges with 2 Gd and 2 Tm, and corners with 4 Ag (Ag–Te–Ag 121 to 122°), 2 Gd and 2 Tm. Through its 6 Te, Gd shares edges with 4 Ag and 2 Gd, and corners with 4 Ag and 8 Tm. Through its 6 Te, Tm shares edges with 4 Ag and 2 Tm, and corners with 4 Ag and 8 Gd.", "The formation energy is relative to fcc Ag, ferromagnetic hcp Gd, hcp Tm (taken without spin, though weak 5d moments would lower that metal by about 25 meV per atom in r²SCAN with 4f frozen) and trigonal Te.", "Its gap is called direct or indirect in the zone of the magnetic cell, which is twice as large as the crystal's primitive cell and folds its bands. The calculation leaves out spin–orbit coupling, which may narrow its gap. In our tests on 257 tellurides, it took 0.2 eV off the gap in the median, and up to 0.6.", "A further run with spin–orbit coupling gave no result, since in it the electrons did not reach self-consistency."], "on_the_method": {"known_error": "On compounds with a large volume per atom in our tests, it missed measured formation enthalpies by 0.06 eV per atom and volumes by 1.7% on average. Its competing phases and elements may have used any of our builds. Put on one zero, their energies agreed within 0.13 meV per atom in nine of ten, but about one magnetic run in fifty ended in another state."}}, "run_times": {"relaxation_and_ground_state": ["The learned potential PET-OMat, first guess at the structure, which DFT may not use (8 atoms): 9 s on 4 vCPUs (AMD EPYC).", "Our DFT code, r²SCAN+rVV10 single point, 8 runs (spin-polarised): from 9 s (8 atoms, 54 k-points, light settings) to 21 s (8 atoms, 168 k-points) on 4 vCPUs (AMD EPYC), summing to 1.8 min.", "Our DFT code, r²SCAN+rVV10 single point, 5 runs (spin-polarised): from 8 s (8 atoms, 180 k-points) to 44 s (16 atoms, 24 k-points, light settings) on 16 vCPUs, summing to 96 s.", "Our DFT code, r²SCAN+rVV10 relaxation (8 atoms, 72 k-points, spin-polarised, 5 steps): 20 s on 16 vCPUs (Intel Xeon).", "Our DFT code, r²SCAN+rVV10 single point with band energies, 4 runs (16 atoms, 90 k-points, spin-polarised): from 26 s (bands at 15 k-points) to 74 s (bands at 29 k-points) on 16 vCPUs, summing to 3.0 min."]}}